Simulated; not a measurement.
{"formula": "CaI2", "space_group": "P-3m1", "property": "relaxed structure and ground state", "method": {"name": "r²SCAN-L", "program": "VASP 6.6.1", "in_general": "The crystal is relaxed with density functional theory in VASP, a plane-wave PAW code, using r²SCAN-L, a meta-GGA functional that takes the density's Laplacian in place of the orbitals' kinetic energy, with spin. DFT starts from a learned potential's guess (PET-MAD or PET-OMat) where that lies near the starting structure, and from the starting structure too where the guess goes far. A few collinear magnetic orders are tried wherever a moment survives, and the relaxation keeps the starting symmetry unless such an order lowers it. All this is at 0 K, for perfectly ordered crystals, without zero-point energy, spin–orbit coupling, a Hubbard U or long-range dispersion forces. VASP gives the energies, forces and stresses, and our own optimiser moves the atoms and the cell, with the stress corrected for the finite cutoff. With moments it converges badly in VASP at these settings. In our tests on 16 small magnets a tenth of its runs failed, and only four crystals had a result after four or more hours on 16 CPUs. Four elements that it doesn't take here converged in it to energies that seem too low by over 0.1 eV per atom, and a compound could do the same.", "caveats": ["Spin–orbit coupling, which is left out, may narrow this gap. In our tests on 207 iodides, pooled over methods from PBE and r²SCAN to hybrids and G₀W₀, it took 0.2 eV off the gap in the median, and up to 0.5.", "In our tests this functional took one or more elements, which it isn't run on, to energies that seem too low by over 0.1 eV per atom. A compound could do the same."]}, "values": {"volume_Å3_per_atom": 41.98, "density_g_per_cm3": 3.88, "formation_energy_eV_per_atom": -1.784, "band_gap_eV": 3.94, "least_direct_gap_eV": 4.54, "magnetic_order": "none"}, "structure": {"cell": {"a": 4.493, "c": 7.202}, "sites": [["Ca", "1a", 0, 0, 0], ["I", "2d", "1/3", "2/3", 0.2444]], "relaxed_in": "r²SCAN-L", "starting_structure": "a calculated one from the Materials Project", "before_relaxation": {"space_group": "P-3m1", "cell": {"a": 4.529, "c": 7.21}, "sites": [["Ca", "1a", 0, 0, 0], ["I", "2d", "1/3", "2/3", 0.2443]]}}, "measured": ["Measured at an unlisted temperature: a = 4.480 Å and c = 6.960 Å (Wyckoff, Crystal Structures, volume 1, 1963; COD 9009097). The relaxed volume is 4.1% larger. Only the cell is compared, since that entry's coordinates are uncertain."], "notes_on_the_results": {"notes": ["Relaxed CaI₂: space group P-3m1, 3 atoms in the primitive cell, 41.98 Å³ per atom, 3.88 g/cm³", "Neighbours: Ca has 6 I at 3.14 Å [CaI₆ octahedron]. I has 3 Ca at 3.14 Å.", "The strongest bonds, judged by their lengths, form layers, and the shortest contact between those is I–I at 4.50 Å.", "Formation energy: −1.784 eV per atom, from fcc Ca (space group Fm-3m) and solid I₂ (space group Cmce).", "Magnetism: no moments survive from a start with parallel spins.", "Band gap (r²SCAN-L): 3.94 eV, indirect, from Γ to M. The least direct gap is 4.54 eV, at a point near k = (0, 0.31, 0.13). Spin–orbit coupling, which is left out, may narrow this gap. In our tests on 207 iodides, pooled over methods from PBE and r²SCAN to hybrids and G₀W₀, it took 0.2 eV off the gap in the median, and up to 0.5. Here k is in the reciprocal axes of the conventional cell."]}, "run_times": {"this_calculation": ["VASP, r²SCAN-L single point (3 atoms, 48 k-points, spin-polarised, light settings): 75 s on 4 vCPUs (AMD EPYC).", "The learned potential PET-OMat, finite-difference Hessian to precondition DFT's relaxation, 2 runs (3 atoms): 10 to 11 s each on 4 vCPUs (AMD EPYC).", "VASP, r²SCAN-L relaxation, 2 runs (3 atoms, 3 steps): 1.7 min (48 k-points) and 3.0 min (240 k-points) on 4 vCPUs (AMD EPYC).", "VASP, r²SCAN-L single point with band energies (3 atoms, 100 k-points, bands at 101 k-points): 2.1 min on 4 vCPUs (AMD EPYC).", "Together these used 34 vCPU-minutes."]}}